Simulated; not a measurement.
{"formula": "BaCoF4", "space_group": "Cc", "property": "relaxed structure and formation energy", "method": {"name": "r²SCAN+U (U = 2.3 eV on Co)", "program": "dft", "known_error": "On oxides and halides with a U in our tests, it missed measured formation enthalpies by 0.03 eV per atom and volumes by 1% on average. Its competing phases and elements may have used any of our builds. Put on one zero, their energies agreed within 0.13 meV per atom in nine of ten, but about one magnetic run in fifty ended in another state."}, "notes": ["A learned potential took the relaxation's first steps, and DFT finished it. No distortion of lower symmetry was looked for, except any that an order of spins or orbitals brings, so the crystal may be unstable against one.", "The hull is built from a list of measured and predicted phases of these elements, in the same method. Most of those were relaxed by a learned potential and then loosely by DFT, which in a few left the potential's cell as it was.", "The energies of the metals with a U, and of O₂, F₂ and Cl₂, each have a shift that is fitted to measured formation enthalpies.", "In our tests on fluorides of Cr and Co, the method favoured the metal's higher valence by about 0.2 eV per metal atom, which bears on the energy above the hull.", "A label such as F1 counts that element's sites, in the structure's order.", "The formation energy is relative to bcc Ba, Co's fitted energy and F₂'s fitted energy.", "Our list of phases has no other structure of this formula, so none was compared.", "Its gap is called direct or indirect in the zone of the magnetic cell, which is twice as large as the crystal's primitive cell and folds its bands.", "In our tests on five chlorides and bromides, the gap in r²SCAN with a U was up to 1.5 eV too narrow. We have tested no fluoride, whose gap may be several eV too narrow.", "r²SCAN+U can choose the wrong magnetic order, or give one to a crystal that really has none.", "With a U, an order of the d orbitals can distort a crystal far more than it really does."], "caution": "Some of these results are doubtful; see the notes after them.", "values": {"formation_energy_eV_per_atom": -3.293, "energy_above_hull_meV_per_atom": 2, "band_gap_eV": 3.96, "gap_is_direct": true, "least_direct_gap_eV": 3.96, "density_g_per_cm3": 5.04, "volume_Å3_per_atom": 14.94, "magnetic_order": "antiferromagnetic", "kind_of_order_is_decided_in_this_method": true, "net_moment_μB_per_formula_unit": 0.0, "dimensions_of_bonding": 3, "is_polar": true, "nearest_neighbours_Å": {"Co–F": 1.99, "Ba–F": 2.63}, "neighbours": {"Ba": "11 F at 2.63 to 3.38 Å [2 more F at 3.90 to 3.94 Å]", "Co": "6 F at 1.99 to 2.11 Å [CoF₆ octahedron, angles 79 to 97°]", "F1": "1 Co at 1.99 Å and 3 Ba (2 at 2.63 and 1 at 3.05 Å)", "F2": "2 Co at 2.10 and 2.11 Å (172° apart) and 3 Ba (1 at 2.82, 1 at 3.28 and 1 at 3.38 Å)", "F3": "2 Co at 2.00 and 2.06 Å (147° apart) and 2 Ba at 2.81 and 2.85 Å", "F4": "1 Co at 2.01 Å and 3 Ba (1 at 2.64, 1 at 2.70 and 1 at 2.72 Å)"}, "shortest_distances_of_other_pairs_Å": {"Ba–Co": 3.51, "Co–Co": 3.9}, "lowest_mixture_of_other_formulas": [{"formula": "Ba2Co3F10", "space_group": "C2/m", "share_of_atoms": 0.833, "formation_energy_eV_per_atom": -3.114, "structure_is_from": "Alexandria"}, {"formula": "BaF2", "space_group": "Fm-3m", "share_of_atoms": 0.167, "formation_energy_eV_per_atom": -4.197, "structure_is_from": "the Materials Project"}], "energy_above_that_mixture_meV_per_atom": 2}, "measured": ["Measured at an unlisted temperature, in space group Cmc2_1: a = 4.217 Å, b = 14.657 Å and c = 5.866 Å (Kim et al., Journal of the American Chemical Society, 2010; COD 4103704). The relaxed volume is 1.1% smaller. The relaxed crystal is less symmetric than the measured one: its cell's shape differs by strains of up to 0.5%, and its atoms are displaced by up to 0.03 Å.", "The measured magnetic order is antiferromagnetic, collinear, on a single crystal, at low temperature (quoted by Borisov et al., ACS Applied Materials & Interfaces, 2016).", "The measured Néel temperature is 69.6 K, on a single crystal (quoted by Borisov et al., ACS Applied Materials & Interfaces, 2016).", "The measured direction of the moments is along the 5.85 Å axis (quoted by Borisov et al., ACS Applied Materials & Interfaces, 2016).", "The measured spontaneous polarisation is 8 μC/cm², along c, by ferroelectric switching, on a single crystal (quoted by Borisov et al., ACS Applied Materials & Interfaces, 2016). In this crystal's measurements, a, b and c should be those of about 4.22, 14.66 and 5.87 Å. They haven't been renamed to suit the calculated cell, which may name its axes otherwise, as may the papers.", "A real order can be non-collinear, or repeat over a longer distance than any of the few arrangements that are calculated.", "Measured on BaCoF4 (Cmc21): density 4.98 g/cm³ (single crystal).", "Measured on BaCoF4 (Cmc21): volume 15.11 Å³/atom (296 K, diffraction).", "Measured on BaCoF4 (Cmc21): volume 15.02 Å³/atom (diffraction)."], "structure": {"cell": {"a": 4.2, "b": 14.545, "c": 5.871, "beta": 90.08}, "sites": [["Ba", "4a", 0, 0.1463, 0], ["Co", "4a", 0.0032, 0.412, 0.9578], ["F", "4a", 0.0001, 0.3335, 0.2349], ["F", "4a", 0.0028, 0.0781, 0.4493], ["F", "4a", 0.0071, 0.4714, 0.6397], ["F", "4a", 0.4976, 0.2004, 0.2588]], "relaxed_in": "r²SCAN+U (U = 2.3 eV on Co)", "before_relaxation": {"source": "a measured one from the Crystallography Open Database", "space_group": "Cmc2_1", "cell": {"a": 4.217, "b": 14.657, "c": 5.866}, "sites": [["Ba", "4a", 0, 0.1476, 0], ["Co", "4a", 0, 0.4129, 0.0395], ["F", "4a", 0, 0.0796, 0.5461], ["F", "4a", 0, 0.3004, 0.2392], ["F", "4a", 0, 0.3332, 0.7642], ["F", "4a", 0, 0.4716, 0.3604]]}}, "notes_on_the_results": {"notes": ["The crystal's structure is within 0.1 Å of space group Cmc2_1.", "The crystal's relaxation began in space group Cmc2_1 with 12 atoms in the primitive cell, and didn't keep that symmetry.", "Through its 11 F, Ba shares faces with 2 Ba and 2 Co, edges with 6 Ba and 5 Co, and corners with 2 Ba. Through its 6 F, Co shares faces with 2 Ba, edges with 5 Ba, and corners with 4 Co (Co–F–Co 147 to 172°).", "Occupations of the d shells' natural orbitals, out of 1 for each spin, with U = 2.3 eV on Co: Co, majority 1.00 × 4, 0.99 and minority 1.00 × 2, 0.10, 0.08, 0.03.", "The electrons with a U may settle in several states, and this is the lowest that a search found in this cell. The orbitals with a U have less symmetry than the starting structure, and the atoms were free to follow."]}, "run_times": {"relaxation_and_ground_state": ["r²SCAN+U single point, 10 runs: from 10 s (12 atoms, 48 k-points, light settings) to 52 s (12 atoms, 48 k-points, spin-polarised) on 4 vCPUs (Intel Xeon), summing to 6.1 min.", "r²SCAN+U single point, 7 runs (24 atoms, spin-polarised, light settings): from 9 s (18 k-points) to 15 s (24 k-points) on 16 vCPUs (AMD EPYC), summing to 89 s.", "r²SCAN+U search for the lowest filling of the orbitals, 3 runs (spin-polarised, light settings): from 32 s (24 atoms, 8 k-points) to 10 min (12 atoms, 36 k-points) on 4 vCPUs, summing to 17 min.", "r²SCAN+U relaxation (12 atoms, 48 k-points, spin-polarised, 6 steps): 38 s on 4 vCPUs (Intel Xeon).", "r²SCAN+U relaxation, 5 runs (spin-polarised): from 18 s (12 atoms, 48 k-points, 4 steps) to 88 s (24 atoms, 120 k-points, 5 steps) on 16 vCPUs, summing to 4.4 min.", "r²SCAN+U single point with band energies, 2 runs (24 atoms, 120 k-points, spin-polarised): 69 s (bands at 46 k-points) and 98 s (bands at 124 k-points) on 16 vCPUs (AMD EPYC).", "Together these used 3.9 vCPU-hours."]}}